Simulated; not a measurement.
{"formula": "AlAsO4", "space_group": "P3_121", "property": "point defect", "of": {"defect": "interstitial Al"}, "method": {"name": "r²SCAN supercell at one k-point, searched from several starting structures in PBEsol, corrected for its size, and set against HSE06's band edges", "program": "VASP 6.6.1, with our DFT code for the band edges and the permittivity, and pydefect 0.10.1 for the correction", "known_error": "This sort of defect wasn't checked systematically, but donors' levels deeper than 0.1 eV were 0.4 eV from measured ones on average, and anion vacancies' 0.6 eV; formation energies were 0.5 eV off for Schottky and Frenkel pairs, nearly all in halides, and a like calculation of neutral oxygen vacancies was 0.8 eV off."}, "notes": ["Charges from +3 to −3 were calculated, in a supercell of 72 atoms whose images lie 10.1 Å apart. There, at one k-point, VASP relaxed 13 defect structures with PBEsol, and then, with r²SCAN, the best at each charge that the defect held. A relaxation stops, often at its first step in the second functional, once it is predicted to gain under 4 meV more in the first or 8 meV in the second, and that gain is counted. One that runs out of steps may have up to 50 meV left. The size correction (after Kumagai and Oba) uses a static permittivity of 4.9 to 5.0 by axis.", "Each charge's spin was chosen in PBEsol, at a k-point that splits degenerate levels, so a higher one may be the true one. Only a few of its possible places were calculated, so a lower one may have been missed. Only the nearest neighbours are listed, so longer bonds may be left out.", "The remaining notes are on the crystal's structure and ground state.", "The gap in r²SCAN is typically 20 to 30% too narrow, by our tests."], "caution": "Some of these results are doubtful; see the notes after them.", "values": {"stable_charges": null, "transition_levels": null, "formation_energy_with_fermi_level_at_valence_band_top_eV": null, "formation_energy_with_fermi_level_in_mid_gap_eV": null}, "structure": {"cell": {"a": 5.035, "c": 11.265}, "sites": [["Al", "3a", 0.4576, 0, "1/3"], ["As", "3b", 0.4557, 0, "5/6"], ["O", "6c", 0.1087, 0.7019, 0.2809], ["O", "6c", 0.1178, 0.7138, 0.7866]], "relaxed_in": "r²SCAN", "starting_structure": "a measured one from the Crystallography Open Database"}, "ground_state": {"method": "r²SCAN", "program": "our DFT code", "energy_above_hull_meV_per_atom": 0, "magnetic_order": "none"}, "notes_on_the_results": {"notes": ["The band edges are HSE06's, by our DFT code, 6.3 eV apart. Aligned by the mean electrostatic potential, HSE06's valence-band top lies 0.87 eV below r²SCAN's, and its conduction-band bottom 0.40 eV above r²SCAN's, whose gap is 5.01 eV with the supercell's settings. Unless it is said below, a deep level stays put while those edges move, so its depth changes by that edge's shift.", "The defect's levels aren't settled, since at a charge of −1, −2 and −3 the whole cell rearranged. Started from the same rearrangement, the perfect supercell gains nothing that matters in PBEsol, so the rearrangement is the defect's own, and reaches too far for this cell.", "The study goes on without counting those runs of the defect, so none of the numbers below is settled. That leaves no calculated state at a charge of −2 and −3, though one there may be stable. It may lie far lower, so any formation energy below may be far too high, and any charge beyond those that were calculated is a guess. As the Fermi level rises through the gap, the defect's charge goes from +3 to +1, then 0, then −1. (+3/+1) lies 2.20 eV above the valence-band top and 4.08 eV below the conduction-band bottom. It takes more than one electron at once (negative U), and there the charge +2 lies 0.46 eV higher. (+1/0) lies 4.56 eV above the valence-band top and 1.72 eV below the conduction-band bottom. (0/−1) lies 5.04 eV above the valence-band top and 1.24 eV below the conduction-band bottom.", "At a charge of +3, it has 4 O at 1.80 Å. At a charge of +1, it has 5 O at 1.69 to 2.02 Å, and one O atom has moved 1.0 Å off its site. At a charge of 0, with one unpaired electron and 79% of the atoms' spin on one As and two O, it has 4 O at 1.69 to 1.99 Å, and one O atom has moved 1.1 Å off its site. At a charge of −1, it has 4 O at 1.67 to 2.03 Å, and 2 O atoms have moved 1.7 Å off their sites.", "Formation energy, not settled: 3.64 eV with the Fermi level in mid-gap (−3.90 eV at the valence-band top and 3.82 eV at the conduction-band bottom), under the conditions of growth that favour the defect most, with a chemical potential, counted from the element at 0 K, of −5.93 eV for Al, in equilibrium with solid AlAsO₃ from Alexandria and solid Al₄As₂O₉ (structure by analogy). Under the conditions that favour it least, it costs 1.20 eV more. Where the energy is below zero, the defect would form until it had moved the Fermi level.", "At a charge of +3 the defect can capture an electron from the conduction-band bottom, which frees 3.62 eV. Its luminescence isn't settled, since its levels aren't, so these numbers are only for information. The atoms then move, by 11.4 amu^½ Å in mass-weighted distance, and give 1.64 eV to phonons, so the emission peaks at 1.98 eV. Of that relaxation, 0.40 eV is the correction for the cell's size, mostly for the ions' polarisation beyond it. The motion and its forces are only those within the cell. By the forces that set off that motion, the phonons' mean energy is 28 meV, and so the Huang–Rhys factor is 58. That makes the band 0.51 eV wide at half its height in the cold, and 0.72 eV at 300 K. The two states' parabolas cross 0.60 eV up, which is the classical barrier to capture without light. Any error in HSE06's gap passes into these energies. This capture is at the level (+3/+2), 2.66 eV above the valence-band top and 3.62 eV below the conduction-band bottom. That isn't among the levels above, since the state at a charge of +2 misses being stable by 0.46 eV where it comes nearest. In that state, with one unpaired electron and 87% of the atoms' spin on two O and one As, it has 4 O at 1.76 to 1.88 Å.", "At a charge of −1 and −3 at least one starting structure didn't settle, or rearranged the whole cell, and is left out.", "These further numbers aren't settled. States at a charge of −1, −2 and −3 aren't counted, since the whole cell rearranged. If they are counted, then by r²SCAN's own states, at +3, +2, +1, 0, −1, −2 and −3, (+1/−1) lies 2.20 eV below the conduction-band bottom, (−1/−3) lies 0.80 eV below the conduction-band bottom and the uncounted state at a charge of −2 misses being stable by 0.98 eV."]}, "run_times": {"this_property": ["Our DFT code, r²SCAN single point (18 atoms, 50 k-points): 6 s on 4 vCPUs (Intel Xeon).", "Our DFT code, HSE06 single point with band energies (18 atoms, 36 k-points, bands at 1 k-point): 31 s on 16 vCPUs (Intel Xeon).", "Our DFT code, r²SCAN single point with band energies (18 atoms, 72 k-points, bands at 4 k-points): 9 s on 4 vCPUs (Intel Xeon).", "Our DFT code, r²SCAN DFPT Γ-point phonons, permittivity and Born charges with their ground state (18 atoms, 50 k-points, 72-point k-mesh for the field's response in a reduced basis): 7.9 min on 16 vCPUs (Intel Xeon).", "pydefect, finite-size charge corrections, 21 runs: 2 to 4 s each on 4 vCPUs, summing to 52 s.", "Its runs, timed or not, include those on the perfect crystal, and any on an element, but not those behind its hull of competing phases."]}}